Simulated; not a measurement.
{"formula": "Zr3Fe4Sn4", "space_group": "Pnma", "property": "relaxed structure and formation energy", "method": {"name": "r²SCAN", "program": "dft", "known_error": "On magnetic metals in our tests, it missed measured formation enthalpies by 0.08 eV per atom and volumes by 2% on average. Its competing phases and elements may have used any of our builds. Put on one zero, their energies agreed within 0.13 meV per atom in nine of ten, but about one magnetic run in fifty ended in another state."}, "notes": ["A learned potential took the relaxation's first steps, and DFT finished it. No distortion of lower symmetry was looked for, except any that an order of spins or orbitals brings, so the crystal may be unstable against one.", "The values with spin–orbit coupling rest on a further run, with no atom moved and the spins started along c. All the others leave it out.", "The hull is built from a list of measured and predicted phases of these elements, in the same method. Most of those were relaxed by a learned potential and then loosely by DFT, which in a few left the potential's cell as it was.", "In our tests the cohesive energies of 22 transition metals missed by 0.4 eV per atom on average, and a compound carries its elements' errors in proportion.", "The states at the Fermi level are averaged over about 0.1 eV.", "A label such as Zr1 counts that element's sites, in the structure's order.", "Our list of phases has no other structure of this formula, so none was compared.", "r²SCAN puts the magnetic metals Cr, Fe and Co too low in energy beside many of their compounds, so one that has been made can seem unstable, most of all where that element is among its competing phases. In our tests, the formation energies of CoSb, Co₂P, Zr₂Co, HfCo₂, FeGe, FeSi and Cr₃Si lay about 0.1 to 0.2 eV per atom above measured ones, but those of Pt's alloys with Cr or Fe (CrPt₃, FePt, FePt₃ and Fe₃Pt) lay about as far below. r²SCAN puts grey tin, the reference for Sn, about 0.1 eV per atom too far below white tin, the metal (against the real difference in Mehl et al., arXiv:2010.07168). So a metal's formation energy can be about 0.1 eV too high for each Sn atom, as our fit to measured intermetallics also finds, with a wide scatter. That changes its energy above the hull only where elemental Sn is a competing phase.", "r²SCAN can give a metal moments that are too large, or that the real one lacks, and can choose the wrong order."], "structure": {"cell": {"a": 8.217, "b": 9.005, "c": 10.751}, "sites": [["Zr", "4c", 0.0572, 0.25, 0.0544], ["Zr", "8d", 0.0552, 0.549, 0.6357], ["Fe", "4c", 0.136, 0.25, 0.7647], ["Fe", "4c", 0.1929, 0.25, 0.523], ["Fe", "8d", 0.207, 0.0084, 0.9012], ["Sn", "4c", 0.2377, 0.25, 0.2892], ["Sn", "4c", 0.39, 0.25, 0.9208], ["Sn", "8d", 0.1109, 0.5682, 0.1438]], "relaxed_in": "r²SCAN", "before_relaxation": {"source": "a calculated one from the Open Quantum Materials Database", "space_group": "Pnma", "cell": {"a": 8.201, "b": 8.915, "c": 10.736}, "sites": [["Zr", "4c", 0.0545, 0.25, 0.0532], ["Zr", "8d", 0.0531, 0.5507, 0.6352], ["Fe", "4c", 0.1337, 0.25, 0.7645], ["Fe", "4c", 0.1898, 0.25, 0.5234], ["Fe", "8d", 0.2023, 0.0077, 0.903], ["Sn", "4c", 0.238, 0.25, 0.2898], ["Sn", "4c", 0.3865, 0.25, 0.9175], ["Sn", "8d", 0.1147, 0.571, 0.1448]]}}, "values": {"formation_energy_eV_per_atom": -0.275, "energy_above_hull_meV_per_atom": 61, "cohesive_energy_eV_per_atom": 4.71, "band_gap_eV": 0.0, "states_at_fermi_level_per_eV_per_atom": 0.46, "unenhanced_sommerfeld_coefficient_mJ_per_K2_per_mol_of_atoms": 1.1, "density_g_per_cm3": 8.11, "volume_Å3_per_atom": 18.08, "magnetic_order": "antiferromagnetic", "kind_of_order_is_decided_in_this_method": true, "net_moment_μB_per_formula_unit": 0.0, "formation_energy_with_spin_orbit_eV_per_atom": -0.275, "band_gap_with_spin_orbit_eV": 0.0, "states_at_fermi_level_with_spin_orbit_per_eV_per_atom": 0.47, "dimensions_of_bonding": 3, "is_polar": false, "nearest_neighbours_Å": {"Fe–Sn": 2.54, "Fe–Fe": 2.64, "Zr–Sn": 2.93}, "neighbours": {"Zr1": "7 Sn at 2.93 to 3.12 Å, 6 Fe at 2.99 to 3.22 Å and 2 Zr at 3.77 Å", "Zr2": "6 Sn at 2.93 to 3.12 Å, 6 Fe at 2.93 to 3.22 Å and 3 Zr (1 at 3.18, 1 at 3.62 and 1 at 3.77 Å)", "Fe1": "3 Fe (1 at 2.64 and 2 at 2.69 Å), 6 Sn at 2.68 to 2.95 Å and 3 Zr (2 at 3.10 and 1 at 3.18 Å) [icosahedron]", "Fe2": "4 Sn (1 at 2.54, 1 at 2.56 and 2 at 2.64 Å), 3 Fe (1 at 2.64 and 2 at 2.79 Å) and 5 Zr (1 at 3.11, 2 at 3.16 and 2 at 3.22 Å) [icosahedron]", "Fe3": "5 Sn (4 at 2.65 to 2.81 and 1 at 3.19 Å), 2 Fe at 2.69 and 2.79 Å and 5 Zr at 2.93 to 3.22 Å", "Sn1": "3 Fe (1 at 2.54 and 2 at 2.66 Å), 6 Zr (1 at 2.93, 2 at 2.98 and 3 at 3.12 Å) and 2 Sn at 3.43 Å", "Sn2": "5 Fe at 2.56 to 2.84 Å and 5 Zr (2 at 2.97, 2 at 3.08 and 1 at 3.09 Å)", "Sn3": "6 Fe at 2.64 to 3.19 Å, 4 Zr at 2.93 to 3.05 Å and 3 Sn (1 at 3.27, 1 at 3.40 and 1 at 3.43 Å)"}, "lowest_mixture_of_other_formulas": [{"formula": "ZrSn2", "space_group": "Fddd", "share_of_atoms": 0.364, "formation_energy_eV_per_atom": -0.434, "structure_is_from": "the Materials Project"}, {"formula": "Fe", "share_of_atoms": 0.364}, {"formula": "Zr5Sn4", "space_group": "P6_3/mcm", "share_of_atoms": 0.273, "formation_energy_eV_per_atom": -0.65, "structure_is_from": "the Materials Project"}], "energy_above_that_mixture_meV_per_atom": 61}, "notes_on_the_results": {"notes": ["The formation energy is relative to ω-Zr (lower in r²SCAN than its usual form), ferromagnetic bcc Fe and grey Sn."]}, "run_times": {"relaxation_and_ground_state": ["The learned potential PET-OMat, first guess at the structure, which DFT may not use (44 atoms): 10 s on 4 vCPUs (AMD EPYC).", "r²SCAN single point, 68 runs (spin-polarised): from 33 s (44 atoms, 3×3×3 k-mesh) to 11 min (44 atoms, 72 k-points, light settings) on 16 vCPUs, summing to 3.0 h.", "r²SCAN single point, 2 runs (44 atoms, 72 k-points, light settings): 87 s and 3.9 min (spin-polarised) on 4 vCPUs (Intel Xeon Platinum 8488C).", "r²SCAN single point, 16 runs (44 atoms, spin-polarised): from 4 s to 8 s (both of those: 72 k-points, light settings) on one H100 GPU, summing to 92 s.", "r²SCAN relaxation, 3 runs (44 atoms, 54 k-points, spin-polarised): from 2.1 min to 3.2 min (both of those: 5 steps) on 16 vCPUs, summing to 7.8 min.", "r²SCAN single point with band energies (44 atoms, 120 k-points, bands at 80 k-points, spin-polarised): 5.0 min on 16 vCPUs (AMD EPYC).", "r²SCAN single point with density of states (44 atoms, 36 k-points, 288-point k-mesh for the density of states, spin-polarised): 2.3 min on 16 vCPUs (AMD EPYC).", "r²SCAN+SOC single point with density of states (44 atoms, 36 k-points, 288-point k-mesh for the density of states): 84 min on 16 vCPUs (AMD EPYC).", "Together these used 75 vCPU-hours and 92 s of an H100."]}}